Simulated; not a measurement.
{"formula": "LaErTe3", "space_group": "Cmcm", "property": "orbital make-up of the electronic states", "method": {"name": "r²SCAN+rVV10, with Löwdin's projections of the states", "program": "our DFT code", "known_error": "In our tests on 61 crystals, our DFT code and VASP agreed within 0.05 eV on a centre and 1 point on a share nine times in ten, but another choice of orbitals often changes a share by 10 to 60% of itself, and typically moves a centre by 0.1 eV, or by 0.3 for an early metal's d and 0.7 for a metal's p."}, "notes": ["Our DFT code projects the states on free atoms' orbitals, made orthogonal by Löwdin's method, and our own script averages over energy, so counts and shares are approximate.", "A shell's centre is the mean energy of the middle 80% of its filled states, over all its element's atoms, and its marks are the means around their 10% and 90% points. Its count includes its share of the bonds, so a formally empty shell has one too.", "Energies are from the valence-band top, and states are counted down to −12 eV, or −17 for La 5d, Er 5d, Te 5s and Te 5p. A shell may have gaps between its marks, so its centre is a mean and needn't be a level. Weight in a distant band can pull a mark far out, and the centre too.", "The shares of the highest filled and the lowest empty state are means over any states that are degenerate with them. Those within 0.3 eV can differ, since a flatter band nearby can outweigh that state.", "The rest of the states lies in shells that aren't named, such as most elements' outer s, or in no orbital, as between the atoms. Most metals' empty p shells aren't projected on, so their neighbours' counts and shares take in part of that weight.", "The d shells of La and Er are wide enough to take in part of the neighbours' states, so their weight in the filled states can be too high.", "The f shell of La is empty in the free atom, so its count is mixed in from other states, and its weight in the filled states depends much on the projection.", "r²SCAN puts the empty f levels of La too low, so their share of the lowest empty states can be too high.", "These states are calculated without spin–orbit coupling, which would split Te 5p, and could mix or swap the make-up of the band edges.", "The remaining notes are on the crystal's structure and ground state.", "Er is calculated as trivalent, with its 4f electrons held in the core, so their moment and levels are left out. Its PAW file is pslibrary's, regenerated with an added f projector that was set by agreement with VASP.", "Without spin–orbit coupling, a narrow gap in r²SCAN+rVV10 of a compound of Sb, Te, Hg or Tl can be too wide as well as too narrow.", "With spin–orbit coupling a gap in r²SCAN+rVV10 is usually too narrow, so it needn't be nearer the real one than the gap without.", "The ground state's values with spin–orbit coupling are our DFT code's without it, plus the changes that VASP finds in r²SCAN, since our DFT code can't add it with our PAW files that hold 4f electrons in the core."], "caution": "The crystal's structure or ground state is in some doubt; see the notes after the results.", "values": {"filled_shells": {"La 5d": {"electrons_per_atom": 1.9, "centre_eV": null, "lower_mark_eV": null, "upper_mark_eV": -1.3}, "La 4f": {"electrons_per_atom": 0.2, "centre_eV": -1.74, "lower_mark_eV": -4.2, "upper_mark_eV": -0.8}, "Er 5d": {"electrons_per_atom": 1.9, "centre_eV": null, "lower_mark_eV": null, "upper_mark_eV": -1.4}, "Te 5s": {"electrons_per_atom": 1.7, "centre_eV": -10.83, "lower_mark_eV": -11.3, "upper_mark_eV": -10.3}, "Te 5p": {"electrons_per_atom": 4.5, "centre_eV": -2.43, "lower_mark_eV": -3.9, "upper_mark_eV": -1.1}}, "shares_within_0.3_eV_of_the_valence_band_top_percent": {"Te 5p": 89, "Er 5d": 4, "La 4f": 2, "La 5d": 1, "Te 5s": 1, "the rest": 2}, "shares_within_0.3_eV_of_the_conduction_band_bottom_percent": {"Er 5d": 41, "La 5d": 40, "Te 5p": 8, "La 4f": 5, "the rest": 5}, "shares_of_the_highest_filled_state_percent": {"Te 5p": 93, "La 5d": 2, "La 4f": 1, "Te 5s": 1, "the rest": 2}, "shares_of_the_lowest_empty_state_percent": {"Er 5d": 45, "La 5d": 39, "Te 5p": 7, "La 4f": 4, "Te 5s": 1, "the rest": 5}}, "structure": {"cell": {"a": 4.342, "b": 14.11, "c": 10.791}, "sites": [["La", "4c", 0, 0.2504, 0.25], ["Er", "4a", 0, 0, 0], ["Te", "4c", 0, 0.9157, 0.25], ["Te", "8f", 0, 0.356, 0.5609]], "relaxed_in": "r²SCAN+rVV10", "starting_structure": "a calculated one from the Alexandria database"}, "ground_state": {"method": "r²SCAN+rVV10", "program": "our DFT code", "energy_above_hull_meV_per_atom": 2, "magnetic_order_without_4f_moments": "none"}, "notes_on_the_results": {"notes": ["Part of La 5d lies far down, among the s bands, which pull its lower mark down to −9.0 eV, and can pull its centre too, which comes out at −2.99 eV, so neither is given as a value.", "Part of Er 5d lies far down, among the s bands, which pull its lower mark down to −9.8 eV, and can pull its centre too, which comes out at −3.28 eV, so neither is given as a value.", "The remaining notes are on the crystal's structure and ground state.", "The ground state's band edges weren't searched for again with spin–orbit coupling, so its gap with that may be too wide."]}, "run_times": {"this_property": ["Our DFT code, r²SCAN+rVV10 single point with density of states (10 atoms, 147 k-points, 1,176-point k-mesh for the density of states): 52 s on 16 vCPUs (Intel Xeon)."]}}